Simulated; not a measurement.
{"formula": "Pd2AuZn5", "space_group": "I4/mmm", "property": "Mössbauer parameters", "of": {"nucleus": "197Au"}, "method": {"name": "r²SCAN", "program": "dft", "known_error": "Those of linear gold(I) were 11 to 38% too small, and those of square-planar gold(III) up to 1.9 mm/s off, most of all where the measured one is near zero."}, "notes": ["Spin–orbit coupling is left out, which can move the gradients at and beside Au. In our tests it moved some heavy elements' by next to nothing, and Bi's in Bi₂Se₃ by over half.", "The line was fitted to shifts from −1.47 to +2.45 mm/s, so one outside that range may be further off."], "structure": {"cell": {"a": 4.085, "c": 13.89}, "sites": [["Pd", "4e", 0, 0, 0.2507], ["Au", "2a", 0, 0, 0], ["Zn", "2b", 0, 0, 0.5], ["Zn", "8g", 0, 0.5, 0.131]], "relaxed_in": "r²SCAN", "starting_structure": "a calculated one from the Alexandria database"}, "values": {"sites": {"Au": {"isomer_shift_mm_per_s": null, "quadrupole_splitting_mm_per_s": 0.16, "Vzz_1e21_V_per_m2": 1.55, "asymmetry": 0, "Vzz_axis": "along c"}}}, "ground_state": {"method": "r²SCAN", "program": "dft", "energy_above_hull_meV_per_atom": 36, "magnetic_order": "none"}, "notes_on_the_results": {"notes": ["The parameters are for atoms at rest. Velocities are for the γ ray of 77.3 keV. The splitting has the sign of eQVzz, for the ground level's tabulated quadrupole moment Q of +547 mb (Stone, IAEA, INDC(NDS)-0833, 2021).", "At Au the isomer shift comes out as +3.23 mm/s.", "At Au, a coarser mesh of k-points changes the quadrupole splitting by 0.01 mm/s.", "By Löwdin's projections in the DFT code, Au's d orbitals hold 9.77 electrons, and dxy + dx²−y² − (dxz + dyz)/2 − dz² is 0.00, with z along the axis of Vzz. These counts move charge from anions to cations, so they compare only between sites with like neighbours, and to about 0.03 electron. A positive imbalance makes Vzz more positive, but uneven p orbitals, which aren't counted, often outweigh it.", "The isomer shift is against a source in Pt, from the density at the nucleus by a straight line that is fitted to the measured shifts of 12 sites. It misses those by nearly a fifth of their range, so the shift isn't given as a value."]}, "run_times": {"this_property": ["r²SCAN single point with electric field gradients (8 atoms, 3,200 k-points): 61 s on 4 vCPUs (Intel Xeon).", "r²SCAN single point with electric field gradients on a coarser k-mesh as a check (8 atoms, 1,728 k-points): 49 s on 4 vCPUs (Intel Xeon).", "r²SCAN single point (8 atoms, 800 k-points): 27 s on 4 vCPUs (AMD EPYC).", "Together these used 9.1 vCPU-minutes."]}}